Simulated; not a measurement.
{"formula": "ZnS", "space_group": "F-43m", "property": "the elastic constants, and the bulk, shear and Young's moduli, in HSE06", "method": {"name": "small strains in HSE06, starting from the crystal as relaxed in HSE06", "program": "dft", "run_in": "HSE06", "as_run": ["The DFT code strained the relaxed crystal in HSE06. Its stresses are corrected for a coarse k-mesh by runs of r²SCAN."], "in_general": "The crystal is relaxed in HSE06, with D3 dispersion if its ground state is in HSE06+D3 or has layers, chains or molecules, and strained slightly along each independent direction, in its magnetic order. Each cell's atoms are relaxed on a coarse k-mesh, and r²SCAN's change of stress on a fine one corrects for that, except in magnetic, correlated or nearly gapless insulators. The moduli are Hill's means at 0 K. The DFT code relaxes the crystal and each strained cell's atoms, and gives the stresses. Our own scripts combine them and fit the constants."}, "notes": ["The DFT code strained the relaxed crystal in HSE06. Its stresses are corrected for a coarse k-mesh by runs of r²SCAN."], "values": {"bulk_modulus_in_HSE06_in_GPa": 75, "shear_modulus_in_HSE06_in_GPa": 35, "Young's_modulus_in_HSE06_in_GPa": 90}, "structure": {"cell": {"a": 5.426}, "sites": [["Zn", "4a", 0, 0, 0], ["S", "4c", 0.25, 0.25, 0.25]], "relaxed_in": "HSE06", "starting_structure": "a measured one from the Crystallography Open Database"}, "notes_on_the_results": {"notes": ["Elastic constants in GPa (atoms relaxed under strains of about 1%): C₁₁ = 103, C₁₂ = 60.6, C₄₄ = 48.5.", "A polycrystal, by Hill's mean: bulk modulus 74.8 GPa, shear modulus 34.8 GPa, Young's modulus 90.5 GPa, Poisson's ratio 0.30.", "Held at the hybrid's lattice and not its own, and with its atoms relaxed, r²SCAN gives a bulk modulus of 71.8 GPa and a shear modulus of 35.6 GPa."]}, "run_times": {"this_calculation": ["r²SCAN relaxation in a fixed cell for the elastic constants, 3 runs (2 atoms, 432 k-points): from 7 s (1 step) to 23 s (3 steps) on 4 vCPUs (Intel Xeon), summing to 52 s.", "HSE06 relaxation in a fixed cell for the elastic constants, 2 runs (2 atoms, 5×5×5 k-mesh, 2 steps): 8 to 9 s each on 16 vCPUs (Intel Xeon).", "r²SCAN single point for the elastic constants, 4 runs (2 atoms): from 3 s (5×5×5 k-mesh) to 6 s (432 k-points) on 4 vCPUs (Intel Xeon), summing to 17 s.", "Together these used 9.1 vCPU-minutes."]}}